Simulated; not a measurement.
{"formula": "Cs3InO3", "space_group": "C2/m", "property": "relaxed structure and formation energy", "method": {"name": "r²SCAN+rVV10", "program": "dft"}, "notes": ["A learned potential took the relaxation's first steps, and DFT finished it. No distortion of lower symmetry was looked for, except any that an order of spins or orbitals brings, so the crystal may be unstable against one.", "The hull is built from a list of measured and predicted phases of these elements, in the same method. Most of those were relaxed by a learned potential and then loosely by DFT, which in a few left the potential's cell as it was.", "A label such as Cs1 counts that element's sites, in the structure's order.", "The formation energy is relative to bcc Cs, fcc In and O₂ molecules.", "The gap in r²SCAN+rVV10 is typically 20 to 30% too narrow, by our tests."], "values": {"formation_energy_eV_per_atom": -1.59, "energy_above_hull_meV_per_atom": 8, "cohesive_energy_eV_per_atom": 3.52, "band_gap_eV": 2.74, "gap_is_direct": true, "least_direct_gap_eV": 2.74, "density_g_per_cm3": 5.42, "volume_Å3_per_atom": 24.58, "magnetic_order": "none", "dimensions_of_bonding": 3, "is_polar": false, "nearest_neighbours_Å": {"In–O": 2.04, "Cs–O": 2.8}, "neighbours": {"Cs1": "6 O (2 at 2.87, 2 at 3.23 and 2 at 3.51 Å, the nearest two 92° apart)", "Cs2": "6 O (2 at 3.08, 2 at 3.10 and 2 at 3.52 Å)", "Cs3": "5 O (1 at 2.80, 2 at 3.11 and 2 at 3.22 Å)", "In": "4 O (2 at 2.04, 1 at 2.12 and 1 at 2.13 Å) [InO₄, with angles of 87, 111, 113 and 116°]", "O1": "2 In at 2.12 and 2.13 Å (93° apart) and 5 Cs (1 at 2.80, 2 at 3.51 and 2 at 3.52 Å)", "O2": "1 In at 2.04 Å and 6 Cs at 2.87 to 3.23 Å"}, "shortest_distances_of_other_pairs_Å": {"In–In": 3.09, "Cs–Cs": 3.44, "Cs–In": 3.56}, "lowest_mixture_of_other_formulas": [{"formula": "Cs8In2O7", "space_group": "P2_1/c", "share_of_atoms": 0.883, "formation_energy_eV_per_atom": -1.539, "structure_is_from": "the Materials Project"}, {"formula": "CsIn3O5", "space_group": "Pnma", "share_of_atoms": 0.117, "formation_energy_eV_per_atom": -1.862, "structure_is_from": "the Materials Project"}], "energy_above_that_mixture_meV_per_atom": -13}, "structure": {"cell": {"a": 7.877, "b": 12.226, "c": 7.329, "beta": 102.77}, "sites": [["Cs", "4g", 0, 0.1984, 0], ["Cs", "4h", 0, 0.2621, 0.5], ["Cs", "4i", 0.3655, 0, 0.1558], ["In", "4i", 0.1712, 0, 0.6514], ["O", "4i", 0.0996, 0, 0.3537], ["O", "8j", 0.2063, 0.3622, 0.2288]], "relaxed_in": "r²SCAN+rVV10", "before_relaxation": {"source": "a calculated one from the Open Quantum Materials Database", "space_group": "C2/m", "cell": {"a": 7.914, "b": 12.414, "c": 7.413, "beta": 102.62}, "sites": [["Cs", "4g", 0, 0.2016, 0], ["Cs", "4h", 0, 0.2606, 0.5], ["Cs", "4i", 0.3642, 0, 0.1556], ["In", "4i", 0.1721, 0, 0.651], ["O", "4i", 0.1003, 0, 0.353], ["O", "8j", 0.2044, 0.362, 0.2304]]}}, "notes_on_the_results": {"notes": ["Through its 4 O, In shares an edge with 1 In. That count leaves out Cs.", "The crystal lies 8 meV per atom above another structure of this formula, one from the Materials Project in space group P2_1/c. That structure has a formation energy of −1.598 eV per atom and 24.7 Å³ per atom, and is listed with 28 atoms in its primitive cell. On its own mesh of k-points, that structure's gap is 2.8 eV in r²SCAN+rVV10. The Materials Project or the COD lists a sample in that space group.", "The relaxed crystal is itself among the listed phases, one built by analogy with a form of Cs₃GaO₃.", "No moments survive from a start with parallel spins.", "The band gap is direct, at Γ."], "on_the_method": {"known_error": "On compounds with a large volume per atom in our tests, it missed measured formation enthalpies by 0.06 eV per atom and volumes by 1.7% on average. Its competing phases and elements may have used any of our builds. Put on one zero, their energies agreed within 0.13 meV per atom in nine of ten, but about one magnetic run in fifty ended in another state."}}, "run_times": {"relaxation_and_ground_state": ["The learned potential PET-MAD, first guess at the structure, which DFT may not use (14 atoms): 16 s on 4 vCPUs (AMD EPYC).", "r²SCAN+rVV10 single point (14 atoms, 3×3×3 k-mesh, spin-polarised): 19 s on 4 vCPUs (Intel Xeon).", "r²SCAN+rVV10 single point (14 atoms, 5×5×5 k-mesh): 6 s on 16 vCPUs (AMD EPYC).", "r²SCAN+rVV10 relaxation (14 atoms, 3×3×3 k-mesh, 6 steps): 9 s on 16 vCPUs (Intel Xeon).", "r²SCAN+rVV10 single point with band energies, 2 runs (14 atoms, 30 k-points): 9 s (bands at 27 k-points) and 15 s (bands at 76 k-points) on 16 vCPUs (Intel Xeon).", "Together these used 13 vCPU-minutes."]}}